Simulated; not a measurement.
{"formula": "LiSr2Fe2N3", "space_group": "C2/c", "property": "lattice thermal conductivity", "of": {"temperature_K": 300}, "method": {"name": "the phonons' Boltzmann equation with three-phonon, four-phonon and isotope scattering but none by spins, and wave-like tunnelling between branches, on forces from r²SCAN", "program": "The DFT code, phono3py 4.13 and FourPhonon 1.3, with our own scripts for the force constants", "known_error": "In our test of r²SCAN near 300 K on 44 crystals that are bonded in three dimensions, it lay typically 13% above single crystals' measured values and 50% above polycrystals', and one in ten was off by a factor of 2. None of those was a metal or a magnet, or held hydrogen."}, "notes": ["The crystal is taken as perfectly ordered, and any mixing of its elements on one kind of site, as in a solid solution, would usually lower the conductivity, and greatly if their masses differ widely.", "The conductivity is a mean over directions, for the perfect lattice as it is at 0 K, whether or not that survives to this temperature.", "The force constants were fitted to the forces in 86 randomly displaced supercells, with Born charges found by perturbation theory with PBEsol+U, on the crystal as relaxed in that, with a U of 3.5 eV on Fe.", "The forces are those of the antiferromagnetic state that was calculated, at 0 K. Heat that the spins carry is left out, and so is their scattering of phonons. That scattering would lower the lattice's part, above all where the spins are disordered. In our test at 300 K, MnF₂, MnO and MnTe, and NiO and Fe₂O₃ with a U, came out at 0.7 to 1.4 times their measured conductivities, but Cr₂O₃ at 3.4 times.", "The strongest bonds set the cubic forces' share, which says little of a loosely held atom.", "The carriers' medians are weighted by the heat that each mode carries, and that of the free path needn't be the product of the other two. These medians follow whichever modes still carry the heat, so more scattering can raise them.", "Branches are counted from the lowest at each wavevector.", "The phonons' mesh has 490 wavevectors, and a listed mode's share of the heat is that of all its equivalent wavevectors together. The modes nearest Γ also stand for the longer waves that the mesh misses, so their shares, and those of the lowest frequencies, depend on the mesh.", "Tunnelling between branches is in the conductivity, and is left out of the shares of the heat and of the medians.", "The heat capacity and the diffusivity too are the vibrations' alone.", "Wavevectors q are in the reciprocal axes of the conventional cell. After ≡ comes the shortest equivalent one.", "The remaining notes are on the crystal's structure and ground state.", "r²SCAN can choose the wrong magnetic order, or give one to a crystal that really has none."], "caution": "The crystal's structure or ground state is in some doubt; see the notes after the results.", "structure": {"cell": {"a": 6.56, "b": 11.387, "c": 6.558, "beta": 93.45}, "sites": [["Li", "4e", 0, 0.1855, 0.25], ["Sr", "8f", 0.2452, 0.0664, 0.901], ["Fe", "8f", 0.1305, 0.2956, 0.6076], ["N", "4e", 0, 0.5878, 0.25], ["N", "8f", 0.1375, 0.1389, 0.5152]], "relaxed_in": "r²SCAN", "starting_structure": "a calculated one from the Materials Project"}, "values": {"conductivity_W_per_m_K": 5.3, "conductivity_by_axis_W_per_m_K": {"a": 5.8, "b": 5.3, "c": 5.1}, "principal_conductivities_W_per_m_K": [4.4, 5.3, 6.3], "isotopically_pure_conductivity_W_per_m_K": 5.4, "conductivity_in_100_nm_grains_W_per_m_K": 3.9, "conductivity_by_axis_within_one_100_nm_grain_W_per_m_K": {"a": 4.4, "b": 3.4, "c": 3.9}, "frequency_below_which_heat_is_carried_in_100_nm_grains_cm-1": {"50%": 78, "90%": 177}, "percent_of_heat_by_the_lowest_three_branches_in_100_nm_grains": 65, "lattice_thermal_diffusivity_mm2_per_s": 2.4, "isochoric_heat_capacity_MJ_per_m3_K": 2.2, "heat_carriers": {"median_free_path_nm": 28, "median_speed_km_per_s": 2.9, "median_lifetime_ps": 9.3, "percent_of_heat_capacity_that_carries_half_the_heat": 1.4}, "frequency_below_which_heat_is_carried_cm-1": {"50%": 69, "90%": 159}, "percent_of_heat_by_frequency_cm-1": {"0 to 20": 2, "20 to 40": 20, "40 to 60": 19, "60 to 80": 21, "80 to 100": 12, "100 to 120": 7, "120 to 140": 4, "140 to 160": 4, "160 to 180": 3, "180 to 200": 3, "over 200": 4}, "percent_of_heat_by_branch": {"1": 27, "2": 21, "3": 25, "4": 4, "5": 2, "6": 1, "7 to 48": 20}, "modes_that_carry_the_most_heat": [{"branch": 3, "at": "q = (0, 1/5, 0)", "equivalent_wavevectors": 2, "frequency_cm-1": 36, "speed_km_per_s": 6.1, "lifetime_ps": 49, "percent_of_heat": 3.6}, {"branch": 3, "at": "q = (0, 1/5, 1/7)", "equivalent_wavevectors": 4, "frequency_cm-1": 49, "speed_km_per_s": 5.2, "lifetime_ps": 16, "percent_of_heat": 1.9}, {"branch": 1, "at": "q = (0, 1/5, 0)", "equivalent_wavevectors": 2, "frequency_cm-1": 15, "speed_km_per_s": 2.6, "lifetime_ps": 140, "percent_of_heat": 1.9}, {"branch": 3, "at": "q = (1/7, 1/5, 0)", "equivalent_wavevectors": 4, "frequency_cm-1": 51, "speed_km_per_s": 5.3, "lifetime_ps": 15, "percent_of_heat": 1.8}, {"branch": 1, "at": "q = (1/7, 1/5, 0)", "equivalent_wavevectors": 4, "frequency_cm-1": 29, "speed_km_per_s": 3.3, "lifetime_ps": 34, "percent_of_heat": 1.6}, {"branch": 3, "at": "q = (0, 0, 1/7)", "equivalent_wavevectors": 2, "frequency_cm-1": 36, "speed_km_per_s": 4.9, "lifetime_ps": 24, "percent_of_heat": 1.6}, {"branch": 3, "at": "q = (1/7, 0, 0)", "equivalent_wavevectors": 2, "frequency_cm-1": 37, "speed_km_per_s": 5.2, "lifetime_ps": 20, "percent_of_heat": 1.5}, {"branch": 2, "at": "q = (1/7, 1/5, 0)", "equivalent_wavevectors": 4, "frequency_cm-1": 32, "speed_km_per_s": 3.5, "lifetime_ps": 22, "percent_of_heat": 1.2}], "heat_capacity_weighted_anharmonic_linewidth_percent_of_frequency": 1.6, "cubic_forces_at_classical_thermal_displacements_percent_of_harmonic": 19, "four_phonon_percent_of_heat_carrying_phonons_scattering": 5, "tunnelling_percent_of_conductivity": 4}, "ground_state": {"method": "r²SCAN", "program": "dft", "energy_above_hull_meV_per_atom": 0, "magnetic_order": "antiferromagnetic"}, "notes_on_the_results": {"notes": ["The direction of the lowest principal value lies 33° from the normal to a and b.", "The conductivity would be 5% higher without four-phonon scattering, and unchanged in the relaxation-time approximation.", "Our own correction for the longest sound waves, which phono3py's mesh samples poorly, gives 10% of the conductivity.", "The grains' walls are taken to scatter every phonon. The conductivity in grains includes 0.24 W/(m K) of tunnelling, which was calculated again with the walls' scattering added to the modes' widths. The values by axis within one grain include tunnelling.", "Tunnelling isn't calculated again for the mean values without four-phonon scattering and with one isotope of each element, but is held at 0.24 W/(m K).", "By the fitted force constants, the lowest optical mode at Γ is 109 cm⁻¹, moving the atoms mostly along c, with 98% of its kinetic energy on Sr; and the lowest mode of the waves that double the cell, at the zone-boundary point q = (1, 0, 0) ≡ (0, 1, 0), is 62 cm⁻¹, with 78% of its kinetic energy on Sr and 12% on N. A mode can be low because its atoms are heavy, so these shares needn't show which atom is held most loosely.", "A separate calculation of its harmonic spectrum, by frozen waves, found no imaginary mode at its own wavevectors.", "The remaining notes are on the crystal's structure and ground state.", "Without a U, the gap in r²SCAN of a compound with moments on an open d shell can be several times too narrow."]}, "run_times": {"this_property": ["Drawing of randomly displaced supercells: 2 s on 4 vCPUs (AMD EPYC).", "r²SCAN single point, 90 runs (spin-polarised): from 15 s (48 atoms, 2×2×2 k-mesh) to 88 s (80 atoms, 18 k-points) on 16 vCPUs, summing to 51 min.", "PBEsol+U single point, 4 runs (16 atoms, spin-polarised): from 12 s (3×3×3 k-mesh, light settings) to 21 s (36 k-points) on 4 vCPUs (AMD EPYC), summing to 65 s.", "PBEsol+U single point, 2 runs (16 atoms, spin-polarised): 23 s (180 k-points) and 24 s (192 k-points) on 16 vCPUs (AMD EPYC).", "PBEsol+U search for the lowest filling of the orbitals, 2 runs (16 atoms, 12 k-points, spin-polarised, light settings): 11 s each on 4 vCPUs (AMD EPYC).", "PBEsol+U relaxation (16 atoms, 90 k-points, spin-polarised, 6 steps): 25 s on 16 vCPUs (AMD EPYC).", "PBEsol+U single point with band energies, 4 runs (16 atoms, 180 k-points, spin-polarised): from 21 s (bands at 17 k-points) to 48 s (bands at 151 k-points) on 16 vCPUs (AMD EPYC), summing to 1.9 min.", "PBEsol+U DFPT permittivity and Born charges with their ground state (16 atoms, 96 k-points, further k-points of its own for the field's response, spin-polarised): 96 s on 16 vCPUs (AMD EPYC).", "phono3py and FourPhonon, phonon Boltzmann transport with three-phonon scattering and randomly sampled four-phonon processes, after a fit of force constants to given forces (16 atoms, 490 three-phonon q-points): 9.1 min on 16 vCPUs (AMD EPYC).", "Together these used 17 vCPU-hours."]}}